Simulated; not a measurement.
{"formula": "Y3Ag3ZrSe8", "space_group": "R-3m", "property": "electric field gradients and quadrupole couplings", "method": {"name": "r²SCAN+rVV10", "program": "dft", "known_error": "In our tests on 74 crystals, 83 quadrupole couplings of various elements lay typically 10% from the measured ones, and within 25% four times in five, though small ones can be far off."}, "notes": ["The gradients are for atoms at rest. Vzz is the tensor's principal value of largest size. A coupling is the size of eQVzz/h, for the isotope's tabulated quadrupole moment Q (Stone, IAEA, INDC(NDS)-0833, 2021). A site's number counts its element's sites in the structure's order.", "The remaining notes are on the crystal's structure and ground state.", "r²SCAN+rVV10 puts Cu's and Ag's filled d levels too high, so such a compound's gap is typically 0.6 to 1.1 eV too narrow, and can close."], "values": {"sites": {"Ag": {"Vzz_1e21_V_per_m2": -0.92, "asymmetry": 0.39}, "Y": {"Vzz_1e21_V_per_m2": 1.54, "asymmetry": 0.33}, "Zr": {"Vzz_1e21_V_per_m2": 0.35, "asymmetry": 0.0, "Vzz_axis": "along c", "isotope": "91Zr", "quadrupole_coupling_size_MHz": 1.51, "highest_NQR_line_MHz": 0.453}, "Se1": {"Vzz_1e21_V_per_m2": 0.098, "asymmetry": 0.0}, "Se2": {"Vzz_1e21_V_per_m2": -1.77, "asymmetry": 0.26}}}, "structure": {"cell": {"a": 8.147, "c": 19.475}, "sites": [["Ag", "9d", 0.5, 0, 0.5], ["Y", "9e", 0.5, 0, 0], ["Zr", "3a", 0, 0, 0], ["Se", "6c", 0, 0, 0.2505], ["Se", "18h", 0.1597, 0.8403, 0.0792]], "relaxed_in": "r²SCAN+rVV10", "starting_structure": "a calculated one from the Alexandria database"}, "ground_state": {"method": "r²SCAN+rVV10", "program": "dft", "energy_above_hull_meV_per_atom": 49, "magnetic_order": "none"}, "run_times": {"this_property": ["r²SCAN+rVV10 single point with electric field gradients (15 atoms, 5×5×5 k-mesh): 30 s on 4 vCPUs (AMD EPYC)."]}}